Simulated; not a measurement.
{"formula": "Bi6CdS8I4", "space_group": "P-1", "property": "electric field gradients and quadrupole couplings", "method": {"name": "r²SCAN+rVV10", "program": "dft", "known_error": "In our tests on 74 crystals, 83 quadrupole couplings of various elements lay typically 10% from the measured ones, and within 25% four times in five, though small ones can be far off."}, "notes": ["The gradients are for atoms at rest. Vzz is the tensor's principal value of largest size. A coupling is the size of eQVzz/h, for the isotope's tabulated quadrupole moment Q (Stone, IAEA, INDC(NDS)-0833, 2021, and for Bi arXiv:2503.19488). A site's number counts its element's sites in the structure's order. The gradients are calculated with harder PAW data than usual, which can change the gradients at elements other than Bi by about a tenth.", "Spin–orbit coupling is left out, which can move the gradients at and beside Bi and I. In our tests it moved some heavy elements' by next to nothing, and Bi's in Bi₂Se₃ by over half.", "The remaining notes are on the crystal's structure and ground state.", "Without spin–orbit coupling, the gap in r²SCAN+rVV10 of a compound of Pb, Bi or Po can be far wider than the real one, as it is in PbTe and Bi₂Te₃.", "With spin–orbit coupling a gap in r²SCAN+rVV10 is usually too narrow, so it needn't be nearer the real one than the gap without."], "values": {"sites": {"Bi1": {"Vzz_1e21_V_per_m2": -23.7, "asymmetry": 0.11, "Vzz_axis": "at 49° to its shortest bond (to S)", "isotope": "209Bi", "quadrupole_coupling_size_MHz": 242, "highest_NQR_line_MHz": 40.3}, "Bi2": {"Vzz_1e21_V_per_m2": -24.1, "asymmetry": 0.12, "Vzz_axis": "at 48° to its shortest bond (to S)", "isotope": "209Bi", "quadrupole_coupling_size_MHz": 246, "highest_NQR_line_MHz": 41.0}, "Bi3": {"Vzz_1e21_V_per_m2": -18.2, "asymmetry": 0.05, "Vzz_axis": "at 44° to its shortest bond (to S)", "isotope": "209Bi", "quadrupole_coupling_size_MHz": 186, "highest_NQR_line_MHz": 31.0}, "Cd": {"Vzz_1e21_V_per_m2": -3.4, "asymmetry": 0.1}, "S1": {"Vzz_1e21_V_per_m2": -5.47, "asymmetry": 0.29, "isotope": "33S", "quadrupole_coupling_size_MHz": 9.17, "highest_NQR_line_MHz": 4.65}, "S2": {"Vzz_1e21_V_per_m2": -5.58, "asymmetry": 0.29, "isotope": "33S", "quadrupole_coupling_size_MHz": 9.36, "highest_NQR_line_MHz": 4.75}, "S3": {"Vzz_1e21_V_per_m2": -2.19, "asymmetry": 0.44, "isotope": "33S", "quadrupole_coupling_size_MHz": 3.68, "highest_NQR_line_MHz": 1.9}, "S4": {"Vzz_1e21_V_per_m2": -5.63, "asymmetry": 0.33, "isotope": "33S", "quadrupole_coupling_size_MHz": 9.45, "highest_NQR_line_MHz": 4.81}, "I1": {"Vzz_1e21_V_per_m2": 11.2, "asymmetry": 0.05, "isotope": "127I", "quadrupole_coupling_size_MHz": 186, "highest_NQR_line_MHz": 55.8}, "I2": {"Vzz_1e21_V_per_m2": -10.6, "asymmetry": 0.27, "isotope": "127I", "quadrupole_coupling_size_MHz": 177, "highest_NQR_line_MHz": 52.4}}}, "structure": {"cell": {"a": 8.49, "b": 8.879, "c": 8.989, "alpha": 86.69, "beta": 103.59, "gamma": 118.16}, "sites": [["Bi", "2i", 0.2044, 0.7922, 0.3383], ["Bi", "2i", 0.2416, 0.2021, 0.6596], ["Bi", "2i", 0.2423, 0.506, 0.951], ["Cd", "1a", 0, 0, 0], ["S", "2i", 0.0924, 0.7421, 0.0356], ["S", "2i", 0.0921, 0.0275, 0.3154], ["S", "2i", 0.132, 0.4428, 0.6404], ["S", "2i", 0.332, 0.2539, 0.9624], ["I", "2i", 0.3263, 0.4883, 0.3081], ["I", "2i", 0.3941, 0.923, 0.7252]], "relaxed_in": "r²SCAN+rVV10", "starting_structure": "a calculated one from the Open Quantum Materials Database"}, "ground_state": {"method": "r²SCAN+rVV10", "program": "dft", "energy_above_hull_meV_per_atom": 13, "magnetic_order": "none"}, "notes_on_the_results": {"notes": ["By Löwdin's projections, Bi1's p orbital along the axis of Vzz holds 0.81 electrons, and the two across it 0.72 each on average; Bi2's p orbital along the axis of Vzz holds 0.80 electrons, and the two across it 0.72 each on average; Bi3's p orbital along the axis of Vzz holds 0.77 electrons, and the two across it 0.71 each on average. These counts move charge from anions to cations, so they compare only between sites with like neighbours, and to about 0.03 electron. In our tests an imbalance of under 0.2 electron followed the gradient poorly."]}, "run_times": {"this_property": ["r²SCAN+rVV10 single point with electric field gradients (19 atoms, 80 k-points, 800 eV cutoff): 89 s on 16 vCPUs (Intel Xeon).", "r²SCAN+rVV10 single point (19 atoms, 80 k-points): 55 s on 16 vCPUs (Intel Xeon).", "Together these used 38 vCPU-minutes."]}}